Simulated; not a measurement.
{"formula": "ZnInMoO4", "space_group": "Imma", "property": "phonon spectrum", "method": {"name": "harmonic phonons by finite displacements in r²SCAN+U", "program": "The DFT code for the forces and phonopy 4.13 for the interpolation, with our own scripts for the force constants and sums", "known_error": "In our tests of r²SCAN on magnetic insulators, mostly with a U, the highest optical frequency at Γ, without any longitudinal shift, was typically 1% from the measured one and at worst 35% (17 crystals), and the entropy, which lacks the spins' part, up to 22% too low (4)."}, "notes": ["The force constants are from frozen waves at 6 distinct wavevectors, on a superlattice that is at least 12 Å across.", "Its magnetic state has less symmetry than its space group, as has any distortion that comes with it, which can split modes, and where it makes two kinds of one named point, the softer is listed.", "The LO–TO splitting is from Born charges and ε∞ found by perturbation theory with PBEsol+U, on the crystal as relaxed in PBEsol+U, with a U of 4.38 eV on Mo, so the longitudinal modes and the highest frequency are less sure than the rest.", "The optical frequencies at Γ are without the shift of the longitudinal modes.", "The sums over the modes are given whether or not the crystal survives to each temperature, and leave out anharmonicity, thermal expansion and the spins' part.", "An instability between the calculated wavevectors could be missed, as could a weak one to a uniform strain.", "The Debye temperature is that of a Debye spectrum with the same mean frequency, and can lie far from the usual one, which rests on the sound waves.", "The dispersion's lines are in the reciprocal axes of the conventional cell, and run from Γ up to the wave that doubles the primitive cell. A point with * is interpolated, which is least sure for the lowest branches, and can make a real mode imaginary. At ζ = 0 the longitudinal modes have their shift for that direction. The moments make some equivalent directions unlike. Each line is only one of those, and its indices don't say which.", "Wavevectors q are in the reciprocal axes of the conventional cell.", "The remaining notes are on the crystal's structure and ground state.", "The gap in r²SCAN+U may be too narrow, but a U on Mo or W can also open a gap in a crystal that is really a metal.", "r²SCAN+U can choose the wrong magnetic order, or give one to a crystal that really has none."], "caution": "The crystal's structure or ground state is in some doubt; see the notes after the results.", "values": {"has_imaginary_modes": false, "highest_frequency_cm-1": 633, "optical_frequencies_at_gamma_cm-1": [98, 106, 124, 128, 145, 159, 165, 172, 176, 182, 213, 231, 249, 260, 290, 332, 342, 365, 380, 396, 400, 406, 412, 413, 414, 427, 441, 458, 460, 462, 467, 494, 512, 522, 524, 540, 540, 580, 610], "highest_longitudinal_frequency_at_gamma_cm-1": 613, "frequencies_at_zone_boundary_cm-1": {"q = (0, 1/2, 1/2)": [75, 76, 97, 103, 116, 130, 140, 147, 152, 164, 169, 179, 192, 211, 221, 233, 242, 284, 349, 367, 372, 380, 395, 398, 400, 404, 431, 432, 443, 459, 469, 491, 492, 496, 500, 512, 516, 524, 558, 567, 579, 610], "q = (1/2, 0, 1/2)": [75, 81, 93, 100, 111, 116, 142, 154, 164, 173, 191, 194, 197, 202, 209, 220, 246, 270, 359, 375, 381, 382, 400, 403, 409, 410, 415, 428, 431, 435, 467, 475, 478, 490, 493, 511, 515, 520, 554, 564, 597, 633], "q = (0, 0, 1)": [85, 86, 109, 117, 129, 136, 137, 156, 157, 177, 182, 189, 203, 216, 217, 218, 221, 249, 352, 373, 385, 393, 403, 403, 412, 413, 417, 417, 425, 450, 474, 481, 490, 499, 502, 504, 504, 528, 551, 579, 594, 596], "q = (1/2, 1/2, 0)": [90, 90, 101, 101, 141, 141, 144, 144, 160, 161, 188, 188, 193, 193, 222, 222, 251, 251, 355, 355, 393, 394, 403, 403, 418, 418, 430, 430, 439, 439, 479, 479, 488, 488, 506, 506, 517, 517, 562, 562, 590, 590]}, "dispersion_cm-1": {"(ζ, 0, 0)": {"ζ = 0": [0, 0, 0, 100, 106, 124, 128, 147, 159, 165, 172, 176, 182, 213, 231, 260, 265, 290, 332, 342, 365, 380, 396, 400, 412, 413, 414, 419, 441, 458, 460, 462, 467, 471, 494, 512, 522, 540, 540, 580, 610, 613], "ζ = 1/2*": [79, 89, 92, 114, 119, 121, 145, 147, 163, 165, 171, 176, 185, 223, 227, 240, 240, 255, 356, 375, 381, 390, 400, 404, 409, 414, 423, 426, 426, 433, 472, 474, 476, 484, 492, 501, 524, 532, 536, 582, 586, 629], "ζ = 1": [85, 86, 109, 117, 129, 136, 137, 156, 157, 177, 182, 189, 203, 216, 217, 218, 221, 249, 352, 373, 385, 393, 403, 403, 412, 413, 417, 417, 425, 450, 474, 481, 490, 499, 502, 504, 504, 528, 551, 579, 594, 596]}, "(0, ζ, 0)": {"ζ = 0": [0, 0, 0, 98, 106, 126, 128, 145, 165, 165, 172, 176, 182, 213, 231, 249, 260, 290, 332, 342, 365, 380, 396, 406, 407, 413, 414, 427, 441, 458, 460, 462, 467, 471, 512, 522, 524, 540, 540, 580, 585, 610], "ζ = 1/2*": [67, 84, 114, 114, 120, 129, 136, 139, 143, 150, 164, 193, 194, 217, 218, 237, 240, 279, 349, 362, 373, 384, 398, 399, 402, 411, 424, 431, 447, 457, 466, 477, 495, 503, 507, 508, 515, 524, 557, 570, 581, 603], "ζ = 1": [85, 86, 109, 117, 129, 136, 137, 156, 157, 177, 182, 189, 203, 216, 217, 218, 221, 249, 352, 373, 385, 393, 403, 403, 412, 413, 417, 417, 425, 450, 474, 481, 490, 499, 502, 504, 504, 528, 551, 579, 594, 596]}, "(0, 0, ζ)": {"ζ = 0": [0, 0, 0, 98, 106, 124, 128, 145, 159, 165, 172, 176, 187, 213, 233, 249, 260, 300, 332, 342, 365, 380, 396, 400, 406, 412, 414, 427, 441, 453, 460, 462, 467, 487, 494, 522, 524, 540, 540, 569, 610, 611], "ζ = 1/2*": [52, 52, 104, 111, 118, 123, 131, 147, 153, 164, 166, 178, 204, 208, 220, 236, 249, 283, 341, 366, 375, 382, 399, 401, 406, 413, 418, 424, 426, 452, 459, 468, 481, 498, 499, 512, 526, 529, 551, 563, 601, 611], "ζ = 1": [85, 86, 109, 117, 129, 136, 137, 156, 157, 177, 182, 189, 203, 216, 217, 218, 221, 249, 352, 373, 385, 393, 403, 403, 412, 413, 417, 417, 425, 450, 474, 481, 490, 499, 502, 504, 504, 528, 551, 579, 594, 596]}}, "density_of_states": {"bin_width_cm-1": 40, "percent_of_modes": [0, 2, 8, 12, 8, 8, 4, 1, 3, 9, 14, 7, 12, 5, 5, 2]}, "mean_frequency_cm-1": 335, "mean_frequency_by_element_cm-1": {"Zn": 174, "In": 179, "Mo": 223, "O": 442}, "debye_temperature_of_the_mean_frequency_K": 643, "widest_gap_cm-1": 32, "branch_groups": [{"branches": 18, "range_cm-1": [0, 300], "kinetic_energy_percent": {"Zn": 32, "In": 31, "Mo": 27}}, {"branches": 24, "range_cm-1": [332, 633], "kinetic_energy_percent": {"O": 93}}], "zero_point_energy_meV_per_atom": 62.3, "vibrational_free_energy_meV_per_atom": {"50 K": 62, "100 K": 61, "200 K": 52, "298 K": 35, "600 K": -53, "1000 K": -226}, "vibrational_entropy_J_per_K_mol_atoms": {"50 K": 1.2, "100 K": 4.8, "200 K": 12.8, "298 K": 19.9, "600 K": 35.1, "1000 K": 47.4}, "isochoric_heat_capacity_J_per_K_mol_atoms": {"50 K": 2.9, "100 K": 7.9, "200 K": 15.6, "298 K": 19.6, "600 K": 23.4, "1000 K": 24.4}, "isochoric_specific_heat_at_298_K_J_per_g_K": 0.404, "mean_on_site_force_constant_N_per_m": {"Zn": 136, "In": 290, "Mo": 364, "O": 195}, "rms_displacement_along_one_axis_at_298_K_Å": {"Zn": 0.077, "In": 0.067, "Mo": 0.062, "O": 0.074}, "rms_displacement_along_one_axis_at_0_K_Å": {"Zn": 0.041, "In": 0.033, "Mo": 0.032, "O": 0.052}, "rms_displacement_by_axis_at_298_K_Å": {"Zn": {"a": 0.079, "b": 0.077, "c": 0.074}, "In": {"a": 0.063, "b": 0.073, "c": 0.066}, "Mo": {"a": 0.061, "b": 0.066, "c": 0.058}, "O": {"a": 0.075, "b": 0.075, "c": 0.072}}}, "structure": {"cell": {"a": 6.348, "b": 6.091, "c": 8.958}, "sites": [["Zn", "4e", 0, 0.25, 0.6232], ["In", "4c", 0.25, 0.25, 0.25], ["Mo", "4a", 0, 0, 0], ["O", "8h", 0, 0.0087, 0.2392], ["O", "8i", 0.2399, 0.25, 0.006]], "relaxed_in": "r²SCAN+U (U = 2.7 eV on Mo)", "starting_structure": "a calculated one from the Alexandria database"}, "ground_state": {"method": "r²SCAN+U", "program": "dft", "energy_above_hull_meV_per_atom": 26, "magnetic_order": "antiferromagnetic"}, "notes_on_the_results": {"notes": ["The zone's boundary is listed only where a wave doubles the cell. The softest mode there has 75% of its kinetic energy on In and 13% on O, and moves the atoms mostly along a. In moves furthest.", "The forces are those of its calculated antiferromagnetic order at 0 K.", "The remaining notes are on the crystal's structure and ground state.", "A U works against bonds between atoms of Mo or W, and favours moments in their place. In this crystal, atoms of Mo or W have moments, and their polyhedra share edges or faces. Not all such neighbours really bond. But if these do, their moments, their couplings and the gap may be false, and a form with shorter bonds may be more stable. An oxide may also seem much more stable than it is: of 36 with such moments, the U lowered the energy above the hull in 28, and by over 100 meV per atom in 11."]}, "run_times": {"this_property": ["r²SCAN+U single point, 121 runs (spin-polarised): from 14 s (28 atoms, 64 k-points) to 2.7 min (56 atoms, 32 k-points) on 16 vCPUs (AMD EPYC), summing to 81 min.", "PBEsol+U single point (28 atoms, 30 k-points, spin-polarised): 16 s on 4 vCPUs (AMD EPYC).", "PBEsol+U single point (28 atoms, 108 k-points, spin-polarised): 20 s on 16 vCPUs (AMD EPYC).", "PBEsol+U relaxation (28 atoms, 30 k-points, spin-polarised, 5 steps): 12 s on 16 vCPUs (AMD EPYC).", "PBEsol+U single point with band energies, 2 runs (28 atoms, 108 k-points, spin-polarised): 16 s (bands at 17 k-points) and 31 s (bands at 77 k-points) on 16 vCPUs (AMD EPYC).", "PBEsol+U DFPT permittivity and Born charges with their ground state (28 atoms, 64 k-points, further k-points of its own for the field's response, spin-polarised): 1.8 min on 16 vCPUs (AMD EPYC).", "phonopy, phonon spectrum and thermal properties from given force constants (14 atoms): 6 s on 4 vCPUs (AMD EPYC).", "phonopy, phonon density of states from given force constants (14 atoms): 4 s on 4 vCPUs (AMD EPYC).", "phonopy, phonon dispersion from given force constants (14 atoms): 2 s on 4 vCPUs (AMD EPYC).", "Together these used 22 vCPU-hours."]}}